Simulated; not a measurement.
{"series": "A molecule breaks one of a surface atom's bonds (the etchant: HX; the proton's relay: none; the surface: Si(100)-(2×1), with one X on each dimer atom; the site: 1; the bond: to *Ge (a back bond); the atom's end groups: X; the atom's bonds to the solid: 3; the atom's replaced neighbours: 3 Ge)", "what_changes": "the halogen X", "about": "These values are gathered from the members' own records, and the series may have further members that aren't given here. A pair of members is compared in the methods that have both. The methods disagree on it if two put it in opposite orders, each by more than any stated margin, and it's otherwise too close to tell if one is within that margin. Signs are counted likewise. A percentage is null where the mean size is within the margin. Agreement between methods doesn't show that they're right.", "quantities": [{"quantity": "the barrier from the lowest earlier minimum on the surface to the saddle, in eV", "methods_and_checks": [{"for": ["F"], "about": "Plane-wave PAW DFT on slabs in VASP 6.6.1, with no zero-point terms. A learned potential proposed the structures, r²SCAN+rVV10 converged them, and any other method is a single point on those. Where 17 saddles from the same search were set against experiments, mostly for small molecules on silicon and metals, r²SCAN+rVV10's energy from the gas was off by 0.38 eV on average (70% of their mean size), and too low in 16. Against seven measured activation energies of eliminations from silanes, halodisilanes and germanes in the gas, r²SCAN+rVV10 with zero-point terms was off by 0.18 eV on average (8%), and missed our mark on the changes between like reactions (0.28 eV off, or about 100% of their mean size). On those molecules ωB97M-V (7%) and CCSD(T) (5%) met our marks. The highest step of one atom's removal didn't predict the measured activation energies of eight whole etches of Si and SiO₂, and missed our mark. Three of those, all by halogens or their atoms, had a stage for which no path to a stable product was found, and the other five were off by 0.8 eV on average (about 80%). These checks, and any counts of repeated searches, are from calculations in our DFT code, another code. The quickest 26 of 28 steps that were searched afresh in both codes had the same sort of outcome, though in one a search found only a part of the path. Their r²SCAN+rVV10 barriers and other energies differed by a mean 0.018 eV (under 2%), and by at most 0.05 eV but for two reaction energies (0.13 and 0.28 eV), whose searches probably found different products. The other 2 weren't compared. RPBE has no dispersion term, so can put a state that dispersion binds, as it does a large adsorbed molecule, far too high. The methods' agreement is therefore also counted without it. A value “on a cluster” is a hybrid's on the slab, corrected to the named method on a cluster that is cut from it, and so isn't independent of that hybrid's."}, {"for": ["Cl"], "about": "Plane-wave PAW DFT on slabs in VASP 6.6.1, with no zero-point terms. A learned potential proposed the structures, r²SCAN+rVV10 converged them, and any other method is a single point on those. Where 17 saddles from the same search were set against experiments, mostly for small molecules on silicon and metals, r²SCAN+rVV10's energy from the gas was off by 0.38 eV on average (70% of their mean size), and too low in 16. Against seven measured activation energies of eliminations from silanes, halodisilanes and germanes in the gas, r²SCAN+rVV10 with zero-point terms was off by 0.18 eV on average (8%), and missed our mark on the changes between like reactions (0.28 eV off, or about 100% of their mean size). On those molecules ωB97M-V (7%) and CCSD(T) (5%) met our marks. The highest step of one atom's removal didn't predict the measured activation energies of eight whole etches of Si and SiO₂, and missed our mark. Three of those, all by halogens or their atoms, had a stage for which no path to a stable product was found, and the other five were off by 0.8 eV on average (about 80%). These checks, and any counts of repeated searches, are from calculations in our DFT code, another code. The quickest 26 of 28 steps that were searched afresh in both codes had the same sort of outcome, though in one a search found only a part of the path. Their r²SCAN+rVV10 barriers and other energies differed by a mean 0.018 eV (under 2%), and by at most 0.05 eV but for two reaction energies (0.13 and 0.28 eV), whose searches probably found different products. The other 2 weren't compared. RPBE has no dispersion term, so can put a state that dispersion binds, as it does a large adsorbed molecule, far too high. The methods' agreement is therefore also counted without it."}], "members": [{"member": "F", "r²SCAN+rVV10": 1.53, "HSE06-D3(BJ)": 1.62, "rev-vdW-DF2": 1.43, "RPBE": 1.47}, {"member": "Cl", "note": "Its own record lists a doubt.", "r²SCAN+rVV10": 1.75, "HSE06-D3(BJ)": 1.8, "rev-vdW-DF2": 1.59, "RPBE": 2.29}], "agreement": {"margin": 0.03, "all methods but RPBE": {"on_each_member's_sign": {"agree": 2, "disagree": 0}, "on_each_pair's_order": {"agree": 1, "disagree": 0}}, "all methods": {"on_each_member's_sign": {"agree": 2, "disagree": 0}, "on_each_pair's_order": {"agree": 1, "disagree": 0}}, "HSE06-D3(BJ) against r²SCAN+rVV10": {"on_each_member's_sign": {"agree": 2, "disagree": 0}, "on_each_pair's_order": {"agree": 1, "disagree": 0}, "mean_difference": 0.07, "mean_absolute_difference_as_percent_of_the_mean_size": 4.3, "mean_absolute_difference_in_changes_between_members_as_percent_of_their_mean_size": 18.2}, "rev-vdW-DF2 against r²SCAN+rVV10": {"on_each_member's_sign": {"agree": 2, "disagree": 0}, "on_each_pair's_order": {"agree": 1, "disagree": 0}, "mean_difference": -0.13, "mean_absolute_difference_as_percent_of_the_mean_size": 7.9, "mean_absolute_difference_in_changes_between_members_as_percent_of_their_mean_size": 27.3}, "RPBE against r²SCAN+rVV10": {"on_each_member's_sign": {"agree": 2, "disagree": 0}, "on_each_pair's_order": {"agree": 1, "disagree": 0}, "mean_difference": 0.24, "mean_absolute_difference_as_percent_of_the_mean_size": 18.3, "mean_absolute_difference_in_changes_between_members_as_percent_of_their_mean_size": 272.7}}}, {"quantity": "the largest rise on the whole way from the reactants to the products, any desorption included, in eV", "methods_and_checks": [{"for": ["F"], "about": "Plane-wave PAW DFT on slabs in VASP 6.6.1, with no zero-point terms. A learned potential proposed the structures, r²SCAN+rVV10 converged them, and any other method is a single point on those. Where 17 saddles from the same search were set against experiments, mostly for small molecules on silicon and metals, r²SCAN+rVV10's energy from the gas was off by 0.38 eV on average (70% of their mean size), and too low in 16. Against seven measured activation energies of eliminations from silanes, halodisilanes and germanes in the gas, r²SCAN+rVV10 with zero-point terms was off by 0.18 eV on average (8%), and missed our mark on the changes between like reactions (0.28 eV off, or about 100% of their mean size). On those molecules ωB97M-V (7%) and CCSD(T) (5%) met our marks. The highest step of one atom's removal didn't predict the measured activation energies of eight whole etches of Si and SiO₂, and missed our mark. Three of those, all by halogens or their atoms, had a stage for which no path to a stable product was found, and the other five were off by 0.8 eV on average (about 80%). These checks, and any counts of repeated searches, are from calculations in our DFT code, another code. The quickest 26 of 28 steps that were searched afresh in both codes had the same sort of outcome, though in one a search found only a part of the path. Their r²SCAN+rVV10 barriers and other energies differed by a mean 0.018 eV (under 2%), and by at most 0.05 eV but for two reaction energies (0.13 and 0.28 eV), whose searches probably found different products. The other 2 weren't compared. RPBE has no dispersion term, so can put a state that dispersion binds, as it does a large adsorbed molecule, far too high. The methods' agreement is therefore also counted without it. A value “on a cluster” is a hybrid's on the slab, corrected to the named method on a cluster that is cut from it, and so isn't independent of that hybrid's."}, {"for": ["Cl"], "about": "Plane-wave PAW DFT on slabs in VASP 6.6.1, with no zero-point terms. A learned potential proposed the structures, r²SCAN+rVV10 converged them, and any other method is a single point on those. Where 17 saddles from the same search were set against experiments, mostly for small molecules on silicon and metals, r²SCAN+rVV10's energy from the gas was off by 0.38 eV on average (70% of their mean size), and too low in 16. Against seven measured activation energies of eliminations from silanes, halodisilanes and germanes in the gas, r²SCAN+rVV10 with zero-point terms was off by 0.18 eV on average (8%), and missed our mark on the changes between like reactions (0.28 eV off, or about 100% of their mean size). On those molecules ωB97M-V (7%) and CCSD(T) (5%) met our marks. The highest step of one atom's removal didn't predict the measured activation energies of eight whole etches of Si and SiO₂, and missed our mark. Three of those, all by halogens or their atoms, had a stage for which no path to a stable product was found, and the other five were off by 0.8 eV on average (about 80%). These checks, and any counts of repeated searches, are from calculations in our DFT code, another code. The quickest 26 of 28 steps that were searched afresh in both codes had the same sort of outcome, though in one a search found only a part of the path. Their r²SCAN+rVV10 barriers and other energies differed by a mean 0.018 eV (under 2%), and by at most 0.05 eV but for two reaction energies (0.13 and 0.28 eV), whose searches probably found different products. The other 2 weren't compared. RPBE has no dispersion term, so can put a state that dispersion binds, as it does a large adsorbed molecule, far too high. The methods' agreement is therefore also counted without it."}], "members": [{"member": "F", "r²SCAN+rVV10": 1.53, "HSE06-D3(BJ)": 1.62, "rev-vdW-DF2": 1.43, "RPBE": 1.47}, {"member": "Cl", "note": "Its own record lists a doubt.", "r²SCAN+rVV10": 1.75, "HSE06-D3(BJ)": 1.8, "rev-vdW-DF2": 1.59, "RPBE": 2.34}], "agreement": {"margin": 0.03, "all methods but RPBE": {"on_each_member's_sign": {"agree": 2, "disagree": 0}, "on_each_pair's_order": {"agree": 1, "disagree": 0}}, "all methods": {"on_each_member's_sign": {"agree": 2, "disagree": 0}, "on_each_pair's_order": {"agree": 1, "disagree": 0}}, "HSE06-D3(BJ) against r²SCAN+rVV10": {"on_each_member's_sign": {"agree": 2, "disagree": 0}, "on_each_pair's_order": {"agree": 1, "disagree": 0}, "mean_difference": 0.07, "mean_absolute_difference_as_percent_of_the_mean_size": 4.3, "mean_absolute_difference_in_changes_between_members_as_percent_of_their_mean_size": 18.2}, "rev-vdW-DF2 against r²SCAN+rVV10": {"on_each_member's_sign": {"agree": 2, "disagree": 0}, "on_each_pair's_order": {"agree": 1, "disagree": 0}, "mean_difference": -0.13, "mean_absolute_difference_as_percent_of_the_mean_size": 7.9, "mean_absolute_difference_in_changes_between_members_as_percent_of_their_mean_size": 27.3}, "RPBE against r²SCAN+rVV10": {"on_each_member's_sign": {"agree": 2, "disagree": 0}, "on_each_pair's_order": {"agree": 1, "disagree": 0}, "mean_difference": 0.265, "mean_absolute_difference_as_percent_of_the_mean_size": 19.8, "mean_absolute_difference_in_changes_between_members_as_percent_of_their_mean_size": 295.5}}}, {"quantity": "the saddle's energy from the gas, in eV", "methods_and_checks": [{"for": ["F"], "about": "Plane-wave PAW DFT on slabs in VASP 6.6.1, with no zero-point terms. A learned potential proposed the structures, r²SCAN+rVV10 converged them, and any other method is a single point on those. Where 17 saddles from the same search were set against experiments, mostly for small molecules on silicon and metals, r²SCAN+rVV10's energy from the gas was off by 0.38 eV on average (70% of their mean size), and too low in 16. Against seven measured activation energies of eliminations from silanes, halodisilanes and germanes in the gas, r²SCAN+rVV10 with zero-point terms was off by 0.18 eV on average (8%), and missed our mark on the changes between like reactions (0.28 eV off, or about 100% of their mean size). On those molecules ωB97M-V (7%) and CCSD(T) (5%) met our marks. The highest step of one atom's removal didn't predict the measured activation energies of eight whole etches of Si and SiO₂, and missed our mark. Three of those, all by halogens or their atoms, had a stage for which no path to a stable product was found, and the other five were off by 0.8 eV on average (about 80%). These checks, and any counts of repeated searches, are from calculations in our DFT code, another code. The quickest 26 of 28 steps that were searched afresh in both codes had the same sort of outcome, though in one a search found only a part of the path. Their r²SCAN+rVV10 barriers and other energies differed by a mean 0.018 eV (under 2%), and by at most 0.05 eV but for two reaction energies (0.13 and 0.28 eV), whose searches probably found different products. The other 2 weren't compared. RPBE has no dispersion term, so can put a state that dispersion binds, as it does a large adsorbed molecule, far too high. The methods' agreement is therefore also counted without it. A value “on a cluster” is a hybrid's on the slab, corrected to the named method on a cluster that is cut from it, and so isn't independent of that hybrid's."}, {"for": ["Cl"], "about": "Plane-wave PAW DFT on slabs in VASP 6.6.1, with no zero-point terms. A learned potential proposed the structures, r²SCAN+rVV10 converged them, and any other method is a single point on those. Where 17 saddles from the same search were set against experiments, mostly for small molecules on silicon and metals, r²SCAN+rVV10's energy from the gas was off by 0.38 eV on average (70% of their mean size), and too low in 16. Against seven measured activation energies of eliminations from silanes, halodisilanes and germanes in the gas, r²SCAN+rVV10 with zero-point terms was off by 0.18 eV on average (8%), and missed our mark on the changes between like reactions (0.28 eV off, or about 100% of their mean size). On those molecules ωB97M-V (7%) and CCSD(T) (5%) met our marks. The highest step of one atom's removal didn't predict the measured activation energies of eight whole etches of Si and SiO₂, and missed our mark. Three of those, all by halogens or their atoms, had a stage for which no path to a stable product was found, and the other five were off by 0.8 eV on average (about 80%). These checks, and any counts of repeated searches, are from calculations in our DFT code, another code. The quickest 26 of 28 steps that were searched afresh in both codes had the same sort of outcome, though in one a search found only a part of the path. Their r²SCAN+rVV10 barriers and other energies differed by a mean 0.018 eV (under 2%), and by at most 0.05 eV but for two reaction energies (0.13 and 0.28 eV), whose searches probably found different products. The other 2 weren't compared. RPBE has no dispersion term, so can put a state that dispersion binds, as it does a large adsorbed molecule, far too high. The methods' agreement is therefore also counted without it."}], "members": [{"member": "F", "r²SCAN+rVV10": 1.03, "HSE06-D3(BJ)": 1.27, "rev-vdW-DF2": 1.03, "RPBE": 1.44, "ωB97M-V on a cluster": 1.28}, {"member": "Cl", "note": "Its own record lists a doubt.", "r²SCAN+rVV10": 1.56, "HSE06-D3(BJ)": 1.62, "rev-vdW-DF2": 1.42, "RPBE": 2.34}], "agreement": {"margin": 0.03, "all methods but RPBE and ωB97M-V on a cluster": {"on_each_member's_sign": {"agree": 2, "disagree": 0}, "on_each_pair's_order": {"agree": 1, "disagree": 0}}, "all methods": {"on_each_member's_sign": {"agree": 2, "disagree": 0}, "on_each_pair's_order": {"agree": 1, "disagree": 0}}, "HSE06-D3(BJ) against r²SCAN+rVV10": {"on_each_member's_sign": {"agree": 2, "disagree": 0}, "on_each_pair's_order": {"agree": 1, "disagree": 0}, "mean_difference": 0.15, "mean_absolute_difference_as_percent_of_the_mean_size": 11.6, "mean_absolute_difference_in_changes_between_members_as_percent_of_their_mean_size": 34.0}, "rev-vdW-DF2 against r²SCAN+rVV10": {"on_each_member's_sign": {"agree": 2, "disagree": 0}, "on_each_pair's_order": {"agree": 1, "disagree": 0}, "mean_difference": -0.07, "mean_absolute_difference_as_percent_of_the_mean_size": 5.4, "mean_absolute_difference_in_changes_between_members_as_percent_of_their_mean_size": 26.4}, "RPBE against r²SCAN+rVV10": {"on_each_member's_sign": {"agree": 2, "disagree": 0}, "on_each_pair's_order": {"agree": 1, "disagree": 0}, "mean_difference": 0.595, "mean_absolute_difference_as_percent_of_the_mean_size": 45.9, "mean_absolute_difference_in_changes_between_members_as_percent_of_their_mean_size": 69.8}}}, {"quantity": "the adsorption energy, in eV", "methods_and_checks": [{"for": ["F"], "about": "Plane-wave PAW DFT on slabs in VASP 6.6.1, with no zero-point terms. A learned potential proposed the structures, r²SCAN+rVV10 converged them, and any other method is a single point on those. Where 17 saddles from the same search were set against experiments, mostly for small molecules on silicon and metals, r²SCAN+rVV10's energy from the gas was off by 0.38 eV on average (70% of their mean size), and too low in 16. Against seven measured activation energies of eliminations from silanes, halodisilanes and germanes in the gas, r²SCAN+rVV10 with zero-point terms was off by 0.18 eV on average (8%), and missed our mark on the changes between like reactions (0.28 eV off, or about 100% of their mean size). On those molecules ωB97M-V (7%) and CCSD(T) (5%) met our marks. The highest step of one atom's removal didn't predict the measured activation energies of eight whole etches of Si and SiO₂, and missed our mark. Three of those, all by halogens or their atoms, had a stage for which no path to a stable product was found, and the other five were off by 0.8 eV on average (about 80%). These checks, and any counts of repeated searches, are from calculations in our DFT code, another code. The quickest 26 of 28 steps that were searched afresh in both codes had the same sort of outcome, though in one a search found only a part of the path. Their r²SCAN+rVV10 barriers and other energies differed by a mean 0.018 eV (under 2%), and by at most 0.05 eV but for two reaction energies (0.13 and 0.28 eV), whose searches probably found different products. The other 2 weren't compared. RPBE has no dispersion term, so can put a state that dispersion binds, as it does a large adsorbed molecule, far too high. The methods' agreement is therefore also counted without it. A value “on a cluster” is a hybrid's on the slab, corrected to the named method on a cluster that is cut from it, and so isn't independent of that hybrid's."}, {"for": ["Cl"], "about": "Plane-wave PAW DFT on slabs in VASP 6.6.1, with no zero-point terms. A learned potential proposed the structures, r²SCAN+rVV10 converged them, and any other method is a single point on those. Where 17 saddles from the same search were set against experiments, mostly for small molecules on silicon and metals, r²SCAN+rVV10's energy from the gas was off by 0.38 eV on average (70% of their mean size), and too low in 16. Against seven measured activation energies of eliminations from silanes, halodisilanes and germanes in the gas, r²SCAN+rVV10 with zero-point terms was off by 0.18 eV on average (8%), and missed our mark on the changes between like reactions (0.28 eV off, or about 100% of their mean size). On those molecules ωB97M-V (7%) and CCSD(T) (5%) met our marks. The highest step of one atom's removal didn't predict the measured activation energies of eight whole etches of Si and SiO₂, and missed our mark. Three of those, all by halogens or their atoms, had a stage for which no path to a stable product was found, and the other five were off by 0.8 eV on average (about 80%). These checks, and any counts of repeated searches, are from calculations in our DFT code, another code. The quickest 26 of 28 steps that were searched afresh in both codes had the same sort of outcome, though in one a search found only a part of the path. Their r²SCAN+rVV10 barriers and other energies differed by a mean 0.018 eV (under 2%), and by at most 0.05 eV but for two reaction energies (0.13 and 0.28 eV), whose searches probably found different products. The other 2 weren't compared. RPBE has no dispersion term, so can put a state that dispersion binds, as it does a large adsorbed molecule, far too high. The methods' agreement is therefore also counted without it."}], "members": [{"member": "F", "r²SCAN+rVV10": -0.5, "HSE06-D3(BJ)": -0.35, "rev-vdW-DF2": -0.39, "RPBE": -0.04}, {"member": "Cl", "note": "Its own record lists a doubt.", "r²SCAN+rVV10": -0.19, "HSE06-D3(BJ)": -0.19, "rev-vdW-DF2": -0.17, "RPBE": 0.05}], "agreement": {"margin": 0.03, "all methods but RPBE": {"on_each_member's_sign": {"agree": 2, "disagree": 0}, "on_each_pair's_order": {"agree": 1, "disagree": 0}}, "all methods": {"on_each_member's_sign": {"agree": 1, "disagree": 1}, "on_each_pair's_order": {"agree": 1, "disagree": 0}}, "HSE06-D3(BJ) against r²SCAN+rVV10": {"on_each_member's_sign": {"agree": 2, "disagree": 0}, "on_each_pair's_order": {"agree": 1, "disagree": 0}, "mean_difference": 0.075, "mean_absolute_difference_as_percent_of_the_mean_size": 21.7, "mean_absolute_difference_in_changes_between_members_as_percent_of_their_mean_size": 48.4}, "rev-vdW-DF2 against r²SCAN+rVV10": {"on_each_member's_sign": {"agree": 2, "disagree": 0}, "on_each_pair's_order": {"agree": 1, "disagree": 0}, "mean_difference": 0.065, "mean_absolute_difference_as_percent_of_the_mean_size": 18.8, "mean_absolute_difference_in_changes_between_members_as_percent_of_their_mean_size": 29.0}, "RPBE against r²SCAN+rVV10": {"on_each_member's_sign": {"agree": 1, "disagree": 1}, "on_each_pair's_order": {"agree": 1, "disagree": 0}, "mean_difference": 0.35, "mean_absolute_difference_as_percent_of_the_mean_size": 101.4, "mean_absolute_difference_in_changes_between_members_as_percent_of_their_mean_size": 71.0}}}, {"quantity": "the reaction energy, in eV", "methods_and_checks": [{"for": ["F"], "about": "Plane-wave PAW DFT on slabs in VASP 6.6.1, with no zero-point terms. A learned potential proposed the structures, r²SCAN+rVV10 converged them, and any other method is a single point on those. Where 17 saddles from the same search were set against experiments, mostly for small molecules on silicon and metals, r²SCAN+rVV10's energy from the gas was off by 0.38 eV on average (70% of their mean size), and too low in 16. Against seven measured activation energies of eliminations from silanes, halodisilanes and germanes in the gas, r²SCAN+rVV10 with zero-point terms was off by 0.18 eV on average (8%), and missed our mark on the changes between like reactions (0.28 eV off, or about 100% of their mean size). On those molecules ωB97M-V (7%) and CCSD(T) (5%) met our marks. The highest step of one atom's removal didn't predict the measured activation energies of eight whole etches of Si and SiO₂, and missed our mark. Three of those, all by halogens or their atoms, had a stage for which no path to a stable product was found, and the other five were off by 0.8 eV on average (about 80%). These checks, and any counts of repeated searches, are from calculations in our DFT code, another code. The quickest 26 of 28 steps that were searched afresh in both codes had the same sort of outcome, though in one a search found only a part of the path. Their r²SCAN+rVV10 barriers and other energies differed by a mean 0.018 eV (under 2%), and by at most 0.05 eV but for two reaction energies (0.13 and 0.28 eV), whose searches probably found different products. The other 2 weren't compared. RPBE has no dispersion term, so can put a state that dispersion binds, as it does a large adsorbed molecule, far too high. The methods' agreement is therefore also counted without it. A value “on a cluster” is a hybrid's on the slab, corrected to the named method on a cluster that is cut from it, and so isn't independent of that hybrid's."}, {"for": ["Cl"], "about": "Plane-wave PAW DFT on slabs in VASP 6.6.1, with no zero-point terms. A learned potential proposed the structures, r²SCAN+rVV10 converged them, and any other method is a single point on those. Where 17 saddles from the same search were set against experiments, mostly for small molecules on silicon and metals, r²SCAN+rVV10's energy from the gas was off by 0.38 eV on average (70% of their mean size), and too low in 16. Against seven measured activation energies of eliminations from silanes, halodisilanes and germanes in the gas, r²SCAN+rVV10 with zero-point terms was off by 0.18 eV on average (8%), and missed our mark on the changes between like reactions (0.28 eV off, or about 100% of their mean size). On those molecules ωB97M-V (7%) and CCSD(T) (5%) met our marks. The highest step of one atom's removal didn't predict the measured activation energies of eight whole etches of Si and SiO₂, and missed our mark. Three of those, all by halogens or their atoms, had a stage for which no path to a stable product was found, and the other five were off by 0.8 eV on average (about 80%). These checks, and any counts of repeated searches, are from calculations in our DFT code, another code. The quickest 26 of 28 steps that were searched afresh in both codes had the same sort of outcome, though in one a search found only a part of the path. Their r²SCAN+rVV10 barriers and other energies differed by a mean 0.018 eV (under 2%), and by at most 0.05 eV but for two reaction energies (0.13 and 0.28 eV), whose searches probably found different products. The other 2 weren't compared. RPBE has no dispersion term, so can put a state that dispersion binds, as it does a large adsorbed molecule, far too high. The methods' agreement is therefore also counted without it."}], "members": [{"member": "F", "r²SCAN+rVV10": -0.72, "HSE06-D3(BJ)": -0.47, "rev-vdW-DF2": -0.57, "RPBE": -0.19, "ωB97M-V on a cluster": -0.64}, {"member": "Cl", "note": "Its own record lists a doubt.", "r²SCAN+rVV10": 0.22, "HSE06-D3(BJ)": 0.29, "rev-vdW-DF2": 0.22, "RPBE": 1.01}], "agreement": {"margin": 0.03, "all methods but RPBE and ωB97M-V on a cluster": {"on_each_member's_sign": {"agree": 2, "disagree": 0}, "on_each_pair's_order": {"agree": 1, "disagree": 0}}, "all methods": {"on_each_member's_sign": {"agree": 2, "disagree": 0}, "on_each_pair's_order": {"agree": 1, "disagree": 0}}, "HSE06-D3(BJ) against r²SCAN+rVV10": {"on_each_member's_sign": {"agree": 2, "disagree": 0}, "on_each_pair's_order": {"agree": 1, "disagree": 0}, "mean_difference": 0.16, "mean_absolute_difference_as_percent_of_the_mean_size": 34.0, "mean_absolute_difference_in_changes_between_members_as_percent_of_their_mean_size": 19.1}, "rev-vdW-DF2 against r²SCAN+rVV10": {"on_each_member's_sign": {"agree": 2, "disagree": 0}, "on_each_pair's_order": {"agree": 1, "disagree": 0}, "mean_difference": 0.075, "mean_absolute_difference_as_percent_of_the_mean_size": 16.0, "mean_absolute_difference_in_changes_between_members_as_percent_of_their_mean_size": 16.0}, "RPBE against r²SCAN+rVV10": {"on_each_member's_sign": {"agree": 2, "disagree": 0}, "on_each_pair's_order": {"agree": 1, "disagree": 0}, "mean_difference": 0.66, "mean_absolute_difference_as_percent_of_the_mean_size": 140.4, "mean_absolute_difference_in_changes_between_members_as_percent_of_their_mean_size": 27.7}}}]}